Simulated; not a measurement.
{"formula": "YAgAu4Al2", "space_group": "R-3m", "property": "relaxed structure and formation energy", "method": {"name": "r²SCAN", "program": "our DFT code", "known_error": "On alloys and other crystals with few anions or none in our tests, it missed measured formation enthalpies by 0.05 eV per atom and volumes by 1.5% on average. Its competing phases and elements may have used any of our builds. Put on one zero, their energies agreed within 0.13 meV per atom in nine of ten, but about one magnetic run in fifty ended in another state."}, "notes": ["A learned potential took the relaxation's first steps, and DFT finished it. No distortion of lower symmetry was looked for, except any that an order of spins or orbitals brings, so the crystal may be unstable against one.", "The values with spin–orbit coupling rest on a further run, with no atom moved. All the others leave it out. In our tests on six compounds, our DFT code and VASP differed by 0.01 eV per atom on average in the coupling's effect on the formation energy.", "The hull is built from a list of measured and predicted phases of these elements, in the same method. Most of those were relaxed by a learned potential and then loosely by DFT, which in a few left the potential's cell as it was.", "In our tests the cohesive energies of 22 transition metals missed by 0.4 eV per atom on average, and a compound carries its elements' errors in proportion.", "The states at the Fermi level are averaged over about 0.1 eV.", "A label such as Au1 counts that element's sites, in the structure's order.", "The formation energy is relative to hcp Y (ferromagnetic in r²SCAN, unlike the real metal; the moments lower that metal by about 40 meV per Y atom), fcc Ag, fcc Au and fcc Al.", "Our list of phases has no other structure of this formula, so none was compared."], "values": {"formation_energy_eV_per_atom": -0.486, "energy_above_hull_meV_per_atom": 95, "cohesive_energy_eV_per_atom": 3.97, "band_gap_eV": 0.0, "states_at_fermi_level_per_eV_per_atom": 0.35, "unenhanced_sommerfeld_coefficient_mJ_per_K2_per_mol_of_atoms": 0.82, "density_g_per_cm3": 11.39, "volume_Å3_per_atom": 18.92, "magnetic_order": "none", "formation_energy_with_spin_orbit_eV_per_atom": -0.501, "band_gap_with_spin_orbit_eV": 0.0, "states_at_fermi_level_with_spin_orbit_per_eV_per_atom": 0.37, "dimensions_of_bonding": 3, "is_polar": false, "nearest_neighbours_Å": {"Au–Al": 2.65, "Ag–Au": 2.82, "Y–Au": 3.03}, "neighbours": {"Y": "8 Au (6 at 3.03 and 2 at 3.31 Å)", "Ag": "8 Au (6 at 2.82 and 2 at 2.88 Å) and 6 Al at 3.23 Å", "Au1": "4 Al (3 at 2.65 and 1 at 3.25 Å), 3 Ag at 2.82 Å, 3 Au at 3.02 Å and 1 Y at 3.31 Å", "Au2": "3 Al at 2.68 Å, 1 Ag at 2.88 Å, 3 Au at 3.02 Å and 3 Y at 3.03 Å", "Al": "7 Au (3 at 2.65, 3 at 2.68 and 1 at 3.25 Å) and 3 Ag at 3.23 Å"}, "shortest_distances_of_other_pairs_Å": {"Y–Al": 3.58}, "lowest_mixture_of_other_formulas": [{"formula": "Y2Au9Al3", "space_group": "C2/c", "share_of_atoms": 0.438, "formation_energy_eV_per_atom": -0.651, "structure_is_from": "Alexandria"}, {"formula": "Y2Au6Al3", "space_group": "R-3c", "share_of_atoms": 0.344, "formation_energy_eV_per_atom": -0.73, "structure_is_by_analogy": true}, {"formula": "Ag", "share_of_atoms": 0.125}, {"formula": "AuAl2", "space_group": "Fm-3m", "share_of_atoms": 0.094, "formation_energy_eV_per_atom": -0.483, "structure_is_from": "the Materials Project"}], "energy_above_that_mixture_meV_per_atom": 95}, "structure": {"cell": {"a": 4.385, "c": 27.271}, "sites": [["Y", "3a", 0, 0, 0], ["Ag", "3b", 0, 0, 0.5], ["Au", "6c", 0, 0, 0.1212], ["Au", "6c", 0, 0, 0.3945], ["Al", "6c", 0, 0, 0.2403]], "relaxed_in": "r²SCAN", "before_relaxation": {"source": "a calculated one from the Alexandria database", "space_group": "R-3m", "cell": {"a": 4.489, "c": 26.378}, "sites": [["Y", "3a", 0, 0, 0], ["Ag", "3b", 0, 0, 0.5], ["Au", "6c", 0, 0, 0.122], ["Au", "6c", 0, 0, 0.3922], ["Al", "6c", 0, 0, 0.2417]]}}, "notes_on_the_results": {"notes": ["No lower state came from starting with parallel spins."]}, "run_times": {"relaxation_and_ground_state": ["The learned potential PET-MAD, first guess at the structure, which DFT may not use (8 atoms): 10 s on 4 vCPUs (AMD EPYC).", "Our DFT code, r²SCAN single point, 5 runs (8 atoms): from 8 s (50 k-points, spin-polarised) to 23 s (722 k-points) on 4 vCPUs (Intel Xeon), summing to 70 s.", "Our DFT code, r²SCAN relaxation, 2 runs (8 atoms): 7 s (722 k-points, 5 steps) and 12 s (338 k-points, 6 steps) on 16 vCPUs.", "Our DFT code, r²SCAN single point with band energies (8 atoms, 392 k-points, bands at 156 k-points): 6 s on 16 vCPUs (AMD EPYC).", "Our DFT code, r²SCAN single point with density of states (8 atoms, 196 k-points, 1,568-point k-mesh for the density of states): 9 s on 16 vCPUs (Intel Xeon).", "Our DFT code, r²SCAN+SOC single point with density of states (8 atoms, 196 k-points, 1,568-point k-mesh for the density of states): 33 s on 16 vCPUs (Intel Xeon).", "Together these used 23 vCPU-minutes."]}}